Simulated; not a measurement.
{"formula": "CaPdTeO6", "space_group": "P-31c", "property": "Seebeck coefficient against doping and temperature", "of": {"carriers": "electrons"}, "method": {"name": "Boltzmann equation at a constant relaxation time, on HSE06's bands with spin–orbit coupling, as our own script fitted them to its levels and r²SCAN's", "program": "The DFT code and BoltzTraP2 26.3.1", "known_error": "In our only tests with gaps over 1 eV in r²SCAN, on three oxides and TiCoSb, whose gaps reach 2.2 eV, it fell short of all 14 measured coefficients, typically by a third. Our checks add no k-points between the lines that a note describes, so a value can occasionally be off by several times what they show, above all where many bands cross near an edge, as in a supercell."}, "notes": ["Each mass is that of one parabolic band with as many electrons and the same conductivity or Seebeck coefficient.", "While one sign of carrier conducts, the coefficient depends on how the relaxation time changes with energy, and not on its length. The second set of values has scattering in proportion to the density of states, which in doped crystals missed measurements by more, nearly always falling short, and sometimes had the wrong sign.", "Doping only moves the Fermi level in the static crystal's bands, which is crude at 10²¹ per cm³. Phonon drag and polarons are left out, and whether the crystal can be so doped or so heated isn't calculated.", "The remaining notes are on the crystal's structure and ground state.", "In our tests on compounds of Rh, Ir, Pd, Pt or Au with oxygen or a halogen, the gap in r²SCAN was typically 30 to 50% narrower than HSE06's, which may itself be too wide."], "caution": "Some of these results are doubtful; see the notes after them.", "values": {"net_doping_per_cm3": [1e+18, 1e+19, 1e+20, 1e+21], "seebeck_coefficient_microvolt_per_K": {"300 K": [-788, -590, -391, -190], "600 K": [-825, -627, -428, -227], "900 K": [-843, -644, -446, -245]}, "seebeck_coefficient_with_scattering_by_density_of_states_microvolt_per_K": {"300 K": [-779, -581, -382, -182], "600 K": [-827, -629, -430, -231], "900 K": [-851, -653, -454, -255]}, "seebeck_coefficient_by_axis_microvolt_per_K": {"a": {"300 K": [-788, -590, -391, -190], "600 K": [-826, -627, -428, -227], "900 K": [-843, -645, -446, -245]}, "c": {"300 K": [-769, -570, -372, null], "600 K": [null, null, null, null], "900 K": [null, null, null, null]}}, "conductivity_over_relaxation_time_1e18_per_ohm_m_s": {"300 K": [0.0057, 0.057, 0.57, 5.8], "600 K": [0.0052, 0.052, 0.52, 5.1], "900 K": [0.0045, 0.045, 0.45, 4.4]}, "conductivity_over_relaxation_time_by_axis_1e18_per_ohm_m_s": {"a": {"300 K": [0.0083, 0.083, 0.83, 8.5], "600 K": [0.0077, 0.077, 0.76, 7.5], "900 K": [0.0066, 0.066, 0.66, 6.4]}, "c": {"300 K": [0.00051, 0.0051, 0.05, null], "600 K": [null, null, null, null], "900 K": [null, null, null, null]}}, "fermi_level_above_the_conduction_band_bottom_eV": {"300 K": [-0.18, -0.12, -0.06, 0.01], "600 K": [-0.4, -0.28, -0.16, -0.03], "900 K": [-0.64, -0.46, -0.28, -0.09]}, "conductivity_mass_in_electron_masses": {"300 K": [4.9, 4.9, 4.9, 4.8], "600 K": [5.4, 5.4, 5.4, 5.5], "900 K": [6.2, 6.2, 6.2, 6.4]}, "seebeck_mass_in_electron_masses": {"300 K": [9.8, 9.8, 9.7, 8.8], "600 K": [6.5, 6.5, 6.5, 6.0], "900 K": [5.0, 5.0, 5.0, 4.7]}, "highest_power_factor_over_relaxation_time_1e10_W_per_m_K2_s": {"300 K": 21, "600 K": 26, "900 K": 26}, "doping_at_that_power_factor_per_cm3": {"300 K": 1e+21, "600 K": 1e+21, "900 K": 1e+21}, "seebeck_coefficient_at_that_power_factor_microvolt_per_K": {"300 K": -190, "600 K": -227, "900 K": -245}, "gap_of_these_bands_eV": 3.59}, "structure": {"cell": {"a": 5.162, "c": 10.092}, "sites": [["Ca", "2b", 0, 0, 0], ["Pd", "2c", "1/3", "2/3", 0.25], ["Te", "2d", "2/3", "1/3", 0.25], ["O", "12i", 0.0092, 0.3695, 0.6432]], "relaxed_in": "r²SCAN", "starting_structure": "a calculated one from the Alexandria database"}, "ground_state": {"method": "r²SCAN", "program": "dft", "energy_above_hull_meV_per_atom": 0, "magnetic_order": "none"}, "notes_on_the_results": {"notes": ["The bands are r²SCAN's, corrected by a fit to HSE06's own levels at 38 k-points. Near the edges the fit misses a point that is left out of it by about 5 meV, on average.", "The bands have a gap of 3.59 eV.", "Within 0.3 eV of their bottom, the conduction bands have minima at a point near k = (0.67, −0.33, 0.14) (2 valleys) and at a point near k = (0.33, 0.33, 0.03) (2 valleys, 0.01 eV higher). Here k is in the reciprocal axes of the conventional cell. Valleys with a barrier of under 15 meV between them count as one. Where two bands cross, the interpolation can make the crossing look like a valley.", "The sums count the calculated bands' states within 1.2 eV of the band edges, with BoltzTraP2's limit on the Fermi function's argument (fd._FD_XMAX) set to 60. For the second set, our script finds the mean squared velocity at each energy in bins of 0.005 meV, on up to eight randomly shifted k-meshes.", "BoltzTraP2 interpolated the bands from 100 k-points that symmetry leaves distinct, and misses further points near the edges by about 2 meV. The crystal's lattice planes lie up to 10.1 Å apart, so each k-point near a band edge was put on a line of 16 across the zone, at right angles to those planes. As a check, the sums were repeated with lines of half as many, and with a Fourier series that is smoother from one line to the next, each time with other random shifts. That changes the given tables of Seebeck coefficients and conductivities by 5% or less, with a coefficient's size taken as at least 86 μV/K and at most 500. Any that it changes by over 5%, or doesn't give, is null, as is an axis's coefficient wherever its conductivity is. So is any mass or power factor that rests on one, or itself changes by over 10%, or whose best doping isn't settled.", "The values without an axis are for grains of all orientations side by side. It can conduct under 5% as well along c as it does at best, so the coefficient there is of little use.", "The highest power factor is sought among the dopings of 10¹⁷ to 10²¹ per cm³ that give the coefficient the carriers' own sign, and leave the Fermi level within 0.5 eV of the gap. At 300, 600 and 900 K it is still rising at one of those limits."]}, "run_times": {"this_property": ["r²SCAN+SOC single point with band energies, 3 runs (18 atoms, 48 k-points): from 12 s (bands at 8 k-points) to 23 s (bands at 39 k-points) on 16 vCPUs (AMD EPYC), summing to 56 s.", "Gaussian-process model of a hybrid's correction to the bands, 3 runs: 1 s each on 4 vCPUs (Intel Xeon), summing to 3 s.", "HSE06+SOC single point with band energies, 4 runs (18 atoms, 32 k-points, light settings): from 1.7 min to 2.4 min (both of those: bands at 6 k-points) on 32 vCPUs (AMD EPYC), summing to 7.9 min.", "r²SCAN+SOC single point with band energies (18 atoms, 48 k-points, bands at 78 k-points): 87 s on 16 vCPUs (Intel Xeon).", "BoltzTraP2, band interpolation and Boltzmann transport, 3 runs (18 atoms, 14 bands): from 28 s (52 irreducible k-points) to 32 s (100 irreducible k-points) on 4 vCPUs (AMD EPYC), summing to 90 s.", "BoltzTraP2, band interpolation and search for valleys (18 atoms, 14 bands, 28 irreducible k-points): 3 s on 4 vCPUs (AMD EPYC).", "Together these used 4.9 vCPU-hours."]}}